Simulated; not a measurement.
{"formula": "KClO2", "space_group": "Cmcm", "property": "orbital make-up of the electronic states", "method": {"name": "r²SCAN, with Löwdin's projections of the states", "program": "our DFT code", "known_error": "In our tests on 61 crystals, our DFT code and VASP agreed within 0.05 eV on a centre and 1 point on a share nine times in ten, but another choice of orbitals often changes a share by 10 to 60% of itself, and typically moves a centre by 0.1 eV, or by 0.3 for an early metal's d and 0.7 for a metal's p."}, "notes": ["Our DFT code projects the states on free atoms' orbitals, made orthogonal by Löwdin's method, and our own script averages over energy, so counts and shares are approximate.", "A shell's centre is the mean energy of the middle 80% of its filled states, over all its element's atoms, and its marks are the means around their 10% and 90% points. Its count includes its share of the bonds, so a formally empty shell has one too.", "What a shell has below the lowest energy that is counted, as in the 2s bands of N, O and F, is left out, so its count can be short.", "Energies are from the valence-band top, and states are counted down to −12 eV, or −17 for K 3p. A shell may have gaps between its marks, so its centre is a mean and needn't be a level. Weight in a distant band can pull a mark far out, and the centre too.", "The shares of the highest filled and the lowest empty state are means over any states that are degenerate with them. Those within 0.3 eV can differ, since a flatter band nearby can outweigh that state.", "The rest of the states lies in shells that aren't named, such as most elements' outer s, or in no orbital, as between the atoms. Most metals' empty p shells aren't projected on, so their neighbours' counts and shares take in part of that weight.", "The remaining notes are on the crystal's structure and ground state.", "The gap in r²SCAN is typically 20 to 30% too narrow, by our tests."], "values": {"filled_shells": {"K 3p": {"electrons_per_atom": 6.0, "centre_eV": -13.14, "lower_mark_eV": -13.3, "upper_mark_eV": -13.0}, "Cl 3p": {"electrons_per_atom": 3.5, "centre_eV": -6.23, "lower_mark_eV": -8.0, "upper_mark_eV": -0.6}, "O 2p": {"electrons_per_atom": 4.7, "centre_eV": -3.91, "lower_mark_eV": -7.7, "upper_mark_eV": -1.2}}, "shares_within_0.3_eV_of_the_valence_band_top_percent": {"O 2p": 61, "Cl 3p": 37, "the rest": 2}, "shares_within_0.3_eV_of_the_conduction_band_bottom_percent": {"Cl 3p": 42, "O 2p": 34, "the rest": 24}, "shares_of_the_highest_filled_state_percent": {"O 2p": 61, "Cl 3p": 38, "the rest": 2}, "shares_of_the_lowest_empty_state_percent": {"Cl 3p": 51, "O 2p": 31, "the rest": 18}}, "structure": {"cell": {"a": 6.148, "b": 6.329, "c": 7.337}, "sites": [["K", "4a", 0, 0, 0], ["Cl", "4c", 0, 0.4693, 0.25], ["O", "8g", 0.2071, 0.3231, 0.25]], "relaxed_in": "r²SCAN", "starting_structure": "a measured one from the Crystallography Open Database"}, "ground_state": {"method": "r²SCAN", "program": "our DFT code", "energy_above_hull_meV_per_atom": 362, "magnetic_order": "none"}, "notes_on_the_results": {"notes": ["The highest energy at which K 3p holds most of the states is −12.96 eV, and the next band begins 4.60 eV above that."]}, "run_times": {"this_property": ["Our DFT code, r²SCAN single point with density of states (8 atoms, 144 k-points, 1,352-point k-mesh for the density of states): 9 s on 16 vCPUs (AMD EPYC)."]}}